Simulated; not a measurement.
{"formula": "MgMn3Pd12", "space_group": "P4/mmm", "property": "magnetic ground state among collinear orders", "method": {"name": "r²SCAN", "program": "dft", "known_error": "On metals of V to Ni other than oxides and halides in our tests, it told rightly whether a magnet has a net moment or is an antiferromagnet in 82 of 96, made strong magnets' net moments 14% too large on average, and gave moments to 13 of 22 that have no magnetic order. Its competing phases and elements may have used any of our builds. Put on one zero, their energies agreed within 0.13 meV per atom in nine of ten, but about one magnetic run in fifty ended in another state."}, "notes": ["The moments are spins alone, and a site's is that within a sphere whose radius is about 0.4 of its atom's shortest bond.", "A label such as Mn1 counts that element's sites, in the structure's order.", "Plain r²SCAN's moments in the antiferromagnetic metals that we tested were about right where the measured ones are large, but 1 to 2 μB too high where those are about 2 μB or less. Plain r²SCAN also gives moments, small or large, to many metals that have no magnetic order."], "caution": "Some of these results are doubtful; see the notes after them.", "values": {"magnetic_order": "antiferromagnetic", "kind_of_order_is_decided_in_this_method": false, "net_moment_μB_per_formula_unit": 0.0, "site_moments_μB": {"Mn1": [4.19, -4.19], "Mn2": [4.17, -4.17], "Pd2": [0.24, -0.24], "Pd3": [0.22, -0.22], "Pd4": [0.12, -0.12], "Pd5": [0.25, -0.25]}, "list_of_orders": [{"order": "the ground state's order (spins opposed in none of the Mn1–Mn1 pairs at 3.90 Å, none of the Mn1–Mn2 pairs at 3.91 Å and all of the Mn2–Mn2 pairs at 7.88 Å)", "energy_meV_per_magnetic_atom": -8.8}, {"order": "spins opposed in none of the Mn1–Mn1 pairs at 3.90 Å, half of the Mn1–Mn2 pairs at 3.91 Å and all of the Mn2–Mn2 pairs at 7.88 Å", "energy_meV_per_magnetic_atom": -8.3}, {"order": "parallel spins", "energy_meV_per_magnetic_atom": 0}, {"order": "spins opposed in all of the Mn1–Mn1 pairs at 3.90 Å, none of the Mn1–Mn2 pairs at 3.91 Å and all of the Mn2–Mn2 pairs at 7.88 Å", "energy_meV_per_magnetic_atom": 36}]}, "structure": {"cell": {"a": 3.907, "c": 15.647}, "sites": [["Mg", "1a", 0, 0, 0], ["Mn", "1b", 0, 0, 0.5], ["Mn", "2g", 0, 0, 0.251], ["Pd", "1c", 0.5, 0.5, 0], ["Pd", "1d", 0.5, 0.5, 0.5], ["Pd", "2h", 0.5, 0.5, 0.2512], ["Pd", "4i", 0, 0.5, 0.1272], ["Pd", "4i", 0, 0.5, 0.3756]], "relaxed_in": "r²SCAN", "starting_structure": "a calculated one from the Alexandria database"}, "ground_state": {"method": "r²SCAN", "program": "dft", "energy_above_hull_meV_per_atom": 4}, "notes_on_the_results": {"notes": ["By their coarse meshes of k-points, the list's energies can be several meV off.", "The magnetic order is undecided, since the lowest states are too close to rank with confidence. One of them has a net moment of 5.1 μB per formula unit, and the values are for another. Spins are parallel out to 7.81 Å, and opposed in all of the Mn2–Mn2 pairs at 7.86 Å and in none at 8.72 Å. The spins form (001) layers 3.9 to 7.9 Å apart, three up and three down.", "This is the lowest state found from 13 collinear starts. The list's distances and energies, per Mn, are from rougher runs with fewer k-points, on the structure relaxed from parallel spins. With the two compared states relaxed and with the full k-points, this state lies 7.6 meV per Mn below parallel spins. The list leaves out further states, from +18.1 up."]}}